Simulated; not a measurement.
{"formula": "Bi25GaO39", "space_group": "P1", "property": "point defect", "of": {"defect": "Mg on Ga's site"}, "method": {"name": "HSE06 supercell at one k-point, with the atoms held where r²SCAN left them after a search in PBEsol, and corrected for its size", "program": "VASP 6.6.1, with our DFT code for the band gap and the permittivities, and pydefect 0.10.1 for the correction"}, "notes": ["Charges from +3 to −1 were calculated, in a supercell of 130 atoms whose images lie 10.2 Å apart. There, at one mean-value k-point, away from Γ, VASP relaxed 16 defect structures with PBEsol, and then, with r²SCAN, the best at each charge that the defect held. A relaxation stops, often at its first step in the second functional, once it is predicted to gain under 4 meV more in the first or 8 meV in the second, and that gain is counted. One that runs out of steps may have up to 50 meV left. The size correction (after Kumagai and Oba) uses a static permittivity of 38 to 48 by axis.", "But for a few atoms, the crystal's cell is nearly 2 copies of a smaller one. The smaller cell's bands and phonon branches are folded into this one's zone, so a gap may be direct, or a state or mode lie at Γ, only by that folding.", "This Mg has no valence electron left to give once the defect's charge is −1, so at +1 the further holes are on the host's atoms. Only the nearest neighbours are listed, so longer bonds may be left out.", "In such a compound of Bi, HSE06's gap may be too wide as well as too narrow, and the levels' depths err with it.", "The remaining notes are on the crystal's structure and ground state.", "With spin–orbit coupling a gap in r²SCAN is usually too narrow, so it needn't be nearer the real one than the gap without."], "caution": "Some of these results are doubtful; see the notes after them.", "values": {"host_band_gap_eV": 3.42, "stable_charges": [2, 1, -1], "transition_levels": [{"charges": "+2/+1", "above_valence_band_eV": 0.71, "below_conduction_band_eV": 2.72}, {"charges": "+1/-1", "above_valence_band_eV": 0.74, "below_conduction_band_eV": 2.68}]}, "structure": {"cell": {"a": 8.879, "b": 8.917, "c": 14.404, "alpha": 90.49, "beta": 90.35, "gamma": 109.78}, "sites": [["Bi", "1a", 0, 0, 0], ["Bi", "1a", -0.0093, 0.3274, 0.5182], ["Bi", "1a", 0.0312, 0.6745, 0.6737], ["Bi", "1a", 0.094, 0.6238, 0.9245], ["Bi", "1a", 0.1637, 0.8296, 0.1884], ["Bi", "1a", 0.2048, 0.1954, 0.3286], ["Bi", "1a", 0.2458, 0.0747, 0.5759], ["Bi", "1a", 0.2575, 0.734, 0.435], ["Bi", "1a", 0.2844, 0.4213, 0.7579], ["Bi", "1a", 0.3459, 0.0473, 0.8391], ["Bi", "1a", 0.3502, 0.3806, 0.0089], ["Bi", "1a", 0.4443, 0.594, 0.237], ["Bi", "1a", 0.4908, 0.8289, 0.6709], ["Bi", "1a", 0.4948, 0.4823, 0.5016], ["Bi", "1a", 0.5032, 0.8379, 0.0175], ["Bi", "1a", 0.5411, 0.1866, 0.167], ["Bi", "1a", 0.593, 0.1214, 0.4161], ["Bi", "1a", 0.6543, 0.3284, 0.6891], ["Bi", "1a", 0.7102, 0.6765, 0.8521], ["Bi", "1a", 0.7547, 0.257, 0.9379], ["Bi", "1a", 0.7982, 0.9295, 0.247], ["Bi", "1a", 0.8206, 0.867, 0.5095], ["Bi", "1a", 0.8438, 0.5477, 0.3373], ["Bi", "1a", 0.9154, 0.0828, 0.7451], ["Bi", "1a", 0.9961, 0.3606, 0.1574], ["Ga", "1a", 0.7668, 0.6047, 0.0902], ["O", "1a", 0.0086, 0.1058, 0.2107], ["O", "1a", 0.0166, 0.6088, 0.4567], ["O", "1a", 0.09, 0.3192, 0.0326], ["O", "1a", 0.1558, 1.0021, 0.7067], ["O", "1a", 0.1846, 0.6669, 0.7815], ["O", "1a", 0.1971, 0.1494, 0.9042], ["O", "1a", 0.211, 0.6635, 0.2725], ["O", "1a", 0.2583, 0.7239, 0.5929], ["O", "1a", 0.2652, 0.8326, 0.9738], ["O", "1a", 0.274, 0.3154, 0.5927], ["O", "1a", 0.2945, 0.357, 0.2209], ["O", "1a", 0.3094, 0.035, 0.2794], ["O", "1a", 0.3195, 0.5284, 0.4202], ["O", "1a", 0.3334, 0.5278, 0.9015], ["O", "1a", 0.3853, 0.6059, 0.0924], ["O", "1a", 0.4484, 0.2858, 0.4044], ["O", "1a", 0.4572, 0.2952, 0.7886], ["O", "1a", 0.4773, 0.9274, 0.148], ["O", "1a", 0.4813, 0.0995, 0.604], ["O", "1a", 0.4893, 0.5909, 0.7082], ["O", "1a", 0.52, 0.1123, 0.9623], ["O", "1a", 0.5749, 0.8025, 0.537], ["O", "1a", 0.652, 0.5077, 0.1947], ["O", "1a", 0.6656, 0.5053, 0.9823], ["O", "1a", 0.6897, 0.6434, 0.404], ["O", "1a", 0.688, 0.1842, 0.2799], ["O", "1a", 0.7022, 0.1613, 0.7723], ["O", "1a", 0.7578, 0.3299, 0.4711], ["O", "1a", 0.7689, 0.2241, 0.0926], ["O", "1a", 0.7829, 0.819, 0.0941], ["O", "1a", 0.7695, 0.8501, 0.7222], ["O", "1a", 0.8127, 0.5292, 0.7844], ["O", "1a", 0.8247, 0.0418, 0.919], ["O", "1a", 0.8202, 0.0214, 0.4028], ["O", "1a", 0.8837, 0.0989, 0.5922], ["O", "1a", 0.9582, 0.7959, 0.2854], ["O", "1a", 0.9575, 0.7942, 0.9038], ["O", "1a", 0.9662, 0.4203, 0.6475], ["O", "1a", 0.972, 0.5912, 0.0987]], "relaxed_in": "r²SCAN", "starting_structure": "a calculated one from the Materials Project"}, "ground_state": {"method": "r²SCAN", "program": "our DFT code", "energy_above_hull_meV_per_atom": 3, "magnetic_order": "none"}, "notes_on_the_results": {"notes": ["VASP then ran HSE06 on five of the defect's structures and on the perfect cell, with the atoms held. Those are the states that were stable in r²SCAN or might become so, and the hybrid hasn't tested any other charge. The valence-band top is the perfect cell's highest level, moved by r²SCAN's step from its k-point to the true top, and the gap of 3.4 eV is HSE06's by our DFT code. These values leave out spin–orbit coupling, which narrows the ground state's gap by 0.26 eV.", "As the Fermi level rises through the gap, the defect's charge goes from +2 to +1, then −1. (+2/+1) lies 0.71 eV above the valence-band top and 2.72 eV below the conduction-band bottom. (+1/−1) lies 0.74 eV above the valence-band top and 2.68 eV below the conduction-band bottom. It takes more than one electron at once (negative U), and there the charge 0 lies 0.38 eV higher.", "Counting from the valence-band top, the study from r²SCAN's energies, in the same gap, has (+2/−1) at 0.64 eV.", "At a charge of −1, it has 4 O at 1.98 Å, where Ga had 4 O at 1.86 Å. At a charge of +1, it has 5 O at 1.95 to 2.18 Å, where Ga had 4 O at 1.86 Å, and lies 0.6 Å off the site, and one O atom has moved 1.0 Å off its site, and two O have formed a bond of 1.50 Å. At a charge of +2, with one unpaired electron and 83% of the atoms' spin on two O, it has 5 O at 1.93 to 2.11 Å, where Ga had 4 O at 1.86 Å, and lies 0.7 Å off the site, and one O atom has moved 1.3 Å off its site, and two O have formed a bond of 1.41 Å.", "At a charge of +2, HSE06 leaves a force of 2.1 eV/Å, net of any in the perfect cell, on an atom, so that state might gain up to some tenths of an eV by relaxing.", "The remaining notes are on the crystal's structure and ground state.", "The ground state's band edges weren't searched for again with spin–orbit coupling, so its gap with that may be too wide.", "Without spin–orbit coupling, a wide gap in r²SCAN of an oxide of Bi is typically within about 10% of the measured edge of absorption."], "on_the_method": {"known_error": "Only two deep acceptors' levels were checked, which were 0.06 and 0.13 eV deeper than measured."}}, "run_times": {"this_property": ["Our DFT code, r²SCAN single point (65 atoms, 12 k-points): 31 s on 16 vCPUs (AMD EPYC).", "Our DFT code, HSE06 single point with band energies (65 atoms, 6 k-points, bands at 1 k-point): 9.2 min on 32 vCPUs (AMD EPYC).", "Our DFT code, r²SCAN single point with band energies (65 atoms, 18 k-points, bands at 4 k-points): 32 s on 16 vCPUs (AMD EPYC).", "Our DFT code, r²SCAN DFPT Γ-point phonons, permittivity and Born charges with their ground state (65 atoms, 18 k-points, further k-points of its own for the field's response): 2.3 h on 16 vCPUs (AMD EPYC).", "pydefect, finite-size charge corrections, 23 runs: 2 to 10 s each on 4 vCPUs (AMD EPYC), summing to 77 s.", "Its runs, timed or not, include those on the perfect crystal, and the semilocal search for the defect's structures."]}}